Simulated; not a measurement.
{"formula": "Cs2AuF6", "space_group": "I4/mmm", "property": "refractive index and optical absorption", "method": {"name": "r²SCAN by independent particles, moved to HSE06's gap, without excitons, local fields, phonons or spin–orbit coupling", "program": "dft", "known_error": "We have no test on magnets, and in our tests on 54 other crystals with direct gaps over 1.2 eV, it missed the refractive index measured below the gap by 3% on average."}, "notes": ["The onsets share the error of HSE06's gap. We have no test on such magnets, and in our tests on 44 magnetic insulators of 3d metals HSE06 missed the measured gap by 0.7 eV on average.", "The remaining notes are on the crystal's structure and ground state.", "r²SCAN can choose the wrong magnetic order, or give one to a crystal that really has none."], "caution": "Some of these results are doubtful; see the notes after them.", "values": {"refractive_index_at_long_wavelengths": 1.62, "electronic_permittivity": 2.64, "refractive_index_at_589_nm": 1.69, "refractive_index_at_589_nm_by_polarisation": {"across c": 1.7, "along c": 1.68}, "birefringence_at_long_wavelengths": 0.014, "birefringence_at_589_nm": 0.053, "abbe_number": null, "onset_of_direct_absorption_at_1_per_μm_eV": 2.18, "onset_above_band_gap_eV": 0.03, "onset_of_direct_absorption_at_10_per_μm_eV": 5.24, "direct_absorption_at_589_nm_per_μm": 0, "efficiency_of_an_ideal_solar_cell_0.5_μm_thick_by_direct_absorption_percent": 6.8}, "structure": {"cell": {"a": 6.567, "c": 8.683}, "sites": [["Cs", "4d", 0, 0.5, 0.25], ["Au", "2a", 0, 0, 0], ["F", "4e", 0, 0, 0.2209], ["F", "8h", 0.2214, 0.2214, 0]], "relaxed_in": "r²SCAN", "starting_structure": "a calculated one from the Alexandria database"}, "ground_state": {"method": "r²SCAN", "program": "dft", "energy_above_hull_meV_per_atom": 15, "magnetic_order": "antiferromagnetic"}, "notes_on_the_results": {"notes": ["Every transition is moved up by 1.38 eV, which makes the least direct gap 2.16 eV, as in HSE06. That is also its band gap, to within 0.02 eV.", "The transition across r²SCAN's least direct gap is forbidden or nearly so: its Kane energy 2|p|²/m is under 0.01 eV. No transition at that point up to 3.0 eV higher has a mean Kane energy of 1 eV.", "Some polarisation reaches 1 per μm at 2.17 eV, but from 2.33 to 2.53 eV none does, and only at 2.63 eV do they all. By axis, it is first reached at 2.18 eV across c and 2.19 eV along c. In between, the strongest absorption falls back to 0.00 per μm, at 2.43 eV.", "Up to 9 eV, the mean ε₂, smoothed by 0.1 eV, has 5 peaks, of which the lowest in energy and the most prominent are 0.27 at 2.6 eV, 5.3 at 5.9 eV, 3.7 at 7.0 eV and 3.1 at 7.4 eV.", "The mean index rises by 0.0848 from 656 to 486 nm, for an Abbe number of 8.2, which doesn't count, since the crystal absorbs at or near those wavelengths.", "Sunlight (AM1.5G) offers 11.6 mA/cm² above the band gap of 2.15 eV, of which a film 500 nm thick on a mirror, with no reflection at its front, absorbs 4.1. With only the radiative loss of a perfect absorber with that gap, a film's efficiency would be 6.8%. That is as uncertain as the absorption near the edge.", "The shift exceeds the gap that it corrects, so the strength of the absorption near the edge is uncertain. Where that absorption is strong, the index is uncertain too, even at long wavelengths. In a magnet one shift for all transitions is crude, and those within an ion's own shell, which colour many such crystals, are missing. If p, d or f levels of Au form a band edge, spin–orbit coupling mixes them, which can brighten a weak or forbidden transition, though not one that parity forbids, and can shrink the spread between polarisations.", "The order of its spins splits polarisations that the given structure makes alike, so the spread of the onsets is unsure, and the birefringence may owe something to that order.", "A weaker band lies below the main absorption, and the onset at 1 per μm may be either's.", "The remaining notes are on the crystal's structure and ground state.", "The crystal's relaxation began in space group Fm-3m with 9 atoms in the primitive cell, and didn't keep that symmetry.", "The crystal lies 15 meV per atom above another structure of this formula, one from Alexandria in space group C2/m.", "Without a U, the gap in r²SCAN of a compound with moments on an open d shell can be several times too narrow."]}, "run_times": {"this_property": ["HSE06 single point with band energies (18 atoms, 32 k-points, bands at 1 k-point, spin-polarised): 67 s on 16 vCPUs (Intel Xeon).", "r²SCAN single point with independent-particle optics (18 atoms, 108 k-points, 151 bands, k·p interpolation between the k-points, spin-polarised): 47 s on 16 vCPUs (Intel Xeon).", "r²SCAN single point with independent-particle optics (18 atoms, 108 k-points, 1 k-point for the optics, 26 empty bands, spin-polarised): 15 s on 16 vCPUs (Intel Xeon).", "Together these used 34 vCPU-minutes."]}}